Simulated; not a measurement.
{"material": "amorphous Si₉₂H₈ at 2.391 g/cm³", "nominal_atomic_percent": {"H": 8.0, "Si": 92.0}, "how_its_cells_were_made": "Learned potentials (NEPs) cooled 6 melts of about 105 atoms (starting temperature 2000 to 2200 K) at 4.3 to 310 K/ps, at the stated density. Of several coolings of each, the amorphous one of lowest energy was annealed by the learned potential PET-MAD. The amorphous ones were 6 from NEP89. VASP, in r²SCAN+rVV10 without spin, then relaxed each glass's atoms at 0 K. Springs hindered gas molecules from forming while it was hot. The density is an input. So fast a quench leaves far more dangling bonds than a real film has, and the composition may really crystallise or unmix.", "cell": "Number 1 of 6. One cell's values scatter about the glass's.", "atoms_in_the_cell": {"H": 8, "Si": 96}, "structure": {"method": "A learned potential's quench, last relaxed in r²SCAN+rVV10 by our DFT code.", "cubic_cell_side_angstrom": 12.338, "positions_angstrom": {"H": [[3.63, 4.75, 6.52], [11.44, 4.81, 8.58], [2.05, 3.94, 8.33], [0.32, 3.25, 7.97], [0.36, 5.89, 5.84], [2.58, 6.78, 7.18], [0.39, 6.73, 8.59], [2.66, 6.38, 4.71]], "Si": [[6.07, 3.84, 4.78], [8.67, 11.47, 1.69], [4.81, 8.58, 4.66], [0.04, 4.77, 4.9], [8.72, 4.02, 7.02], [5.97, 4.44, 8.57], [11.84, 11.31, 6.71], [1.95, 9.46, 7.94], [5.47, 11.0, 7.87], [0.84, 6.28, 1.32], [4.44, 9.9, 0.95], [11.65, 0.44, 11.75], [6.37, 2.15, 8.26], [3.77, 6.95, 11.99], [10.13, 6.4, 11.81], [7.01, 5.92, 10.21], [1.24, 2.74, 5.07], [5.28, 7.4, 6.54], [1.43, 9.52, 10.21], [8.44, 11.77, 9.76], [4.79, 0.38, 11.2], [11.63, 8.55, 4.6], [1.42, 11.97, 11.01], [6.46, 1.72, 11.93], [2.67, 8.96, 12.18], [8.83, 2.59, 2.83], [9.81, 8.03, 1.07], [6.39, 12.1, 4.76], [10.69, 11.93, 9.9], [3.03, 7.41, 3.68], [0.07, 12.19, 2.87], [9.38, 6.81, 9.65], [0.51, 2.1, 2.81], [8.85, 6.23, 6.36], [6.23, 8.55, 1.41], [10.6, 3.51, 5.75], [1.69, 11.73, 7.3], [1.89, 2.58, 0.91], [7.52, 9.96, 10.78], [3.46, 1.94, 5.3], [10.78, 0.68, 7.87], [3.11, 6.05, 1.71], [9.47, 3.18, 10.52], [6.82, 4.9, 1.05], [4.75, 10.73, 5.64], [10.36, 7.15, 3.19], [3.52, 7.65, 8.03], [12.16, 8.93, 6.91], [5.08, 5.11, 6.48], [1.04, 7.0, 9.91], [1.3, 9.0, 3.45], [0.82, 3.59, 11.37], [0.87, 8.58, 1.22], [7.81, 1.64, 10.08], [5.23, 3.64, 12.25], [3.78, 11.8, 2.01], [4.23, 4.1, 10.12], [5.88, 1.83, 5.95], [11.42, 9.74, 10.21], [3.19, 6.21, 9.9], [11.05, 12.13, 4.71], [11.35, 9.47, 0.23], [6.87, 8.44, 3.61], [8.1, 9.52, 0.59], [2.21, 3.06, 9.53], [7.95, 10.55, 3.75], [9.98, 4.69, 8.84], [7.75, 11.54, 7.57], [8.63, 1.33, 6.95], [11.17, 2.65, 11.99], [7.61, 4.58, 3.24], [2.27, 0.75, 9.08], [10.97, 11.51, 1.21], [8.94, 9.67, 6.93], [8.46, 4.82, 11.77], [4.99, 9.19, 9.34], [4.62, 0.62, 8.91], [10.41, 8.57, 8.43], [12.15, 2.31, 6.95], [10.94, 3.2, 1.95], [6.03, 6.76, 12.29], [2.05, 11.17, 3.46], [9.6, 1.61, 4.81], [2.89, 0.57, 0.18], [8.33, 6.63, 4.13], [5.56, 0.75, 2.83], [11.66, 5.3, 2.75], [7.45, 7.89, 7.1], [0.05, 5.79, 11.58], [7.47, 1.12, 1.56], [5.28, 10.49, 11.24], [2.88, 12.05, 5.39], [3.67, 3.81, 1.62], [9.92, 10.13, 4.85], [7.16, 8.09, 9.37], [4.54, 2.74, 3.44]]}}, "density": {"method": "It's an input.", "g_per_cm3": 2.39}, "pressure": {"method": "The static pressure at that density, in r²SCAN+rVV10 by our DFT code.", "known_error": "It was within 1.5 GPa of VASP's in 19 films. It depends on the quench, and isn't a prediction of a deposited film's stress.", "gpa": 4.3}, "thermal_conductivity": {"method": "Calculated by the harmonic theory of Allen and Feldman, in r²SCAN+rVV10 without spin, by our plane-wave PAW DFT code. That relaxed the cell's atoms again at its volume, to 0.003 eV/Å, and found its force constants by perturbation theory, at 500 eV and the k-point (¼, ¼, ¼). They were interpolated to 4×4×4 wavevectors. The long-ranged forces of the Born charges are left out in this cell, where the filled and empty levels at that k-point, which may be a defect's, lie within 0.5 eV, and the levels there are smeared by 0.05 eV. A mode's diffusivity sums its couplings to the others by the heat flux, and we gave that sum's delta function a Gaussian's standard deviation of 1.2 meV, which is four spacings of the lower half of the modes. The modes have Bose–Einstein statistics, and the structure is frozen at every temperature. Anharmonicity, the long free paths of sound waves, any electrons' heat and a film's interfaces are left out.", "known_error": "It failed its check, and can read far too low. For 17 films of silicon nitride, silicon and carbon at room temperature, it gave a median 0.7 of the measured value, and 0.4 to 1.0 for eight in ten. It told them apart no better than one constant does. Hydrogenated silicon came out at a third of the measured value, and a bulk diamond-like carbon at under a tenth. Three carbon films read 0.8 to 1.5 at room temperature, and 0.4 to 0.9 at 100 K.", "cautions": ["Some of these results are doubtful; see the notes after them."], "at_300_k_w_per_m_k": 0.731, "along_x_y_and_z_at_300_k_w_per_m_k": [0.726, 0.759, 0.708], "by_temperature_w_per_m_k": {"100 K": 0.438, "150 K": 0.574, "200 K": 0.653, "250 K": 0.701, "300 K": 0.731, "400 K": 0.765, "500 K": 0.782, "600 K": 0.792}, "notes_on_the_results": {"cautions": ["In this cell, halving or doubling the Gaussian changes the value at 100 K by 12%."]}}, "run_times": ["r²SCAN+rVV10 relaxation, perturbation theory and Allen–Feldman sums in our DFT code (104 atoms): 1,436 s on 16 vCPUs (AMD EPYC)."]}